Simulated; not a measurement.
{"formula": "Cu2InGa3", "space_group": "P-4m2", "property": "optical response and colour of a metal", "method": {"name": "r²SCAN", "program": "dft", "known_error": "In our tests on 21 metals, its reflectance near 633 nm missed the measured one by 4 percentage points in the median, but by 19 to 28 in copper, TiN and AuAl₂, and in an earlier test by 38 in VN."}, "notes": ["The spectrum is that of independent particles, without local fields or spin–orbit coupling. The free electrons' damping isn't calculated, but taken as 0.1 eV. The transitions between bands are smeared by 0.1 eV, and their lifetimes, which would smooth peaks and dips, are left out.", "A reflectance is a flat surface's at normal incidence, and the colour is that of its mirror reflection in daylight. They and ε are means over polarisations. The film is free-standing and has that mean ε, and the sunlight is AM1.5G. The sphere is far smaller than the wavelength, and a value for a range is a mean over photon energy. The dip is the lowest clear local minimum from 390 to 750 nm, and its place is only rough.", "r²SCAN puts the filled d bands of Cu too high, so any transitions from them begin too low, in a true metal by some tenths of an eV.", "The lowest plasmon is taken as the first energy at which ε₁ rises through zero with an ε₂ under 2, or under 5 if that zero is sharp. The strongest peak of energy loss can lie far higher. Over 8 eV ε₁ often grazes zero, so the plasmon can be many eV wide, and another zero could have counted. Its energy hasn't been tested against measurement."], "structure": {"cell": {"a": 4.172, "c": 5.909}, "sites": [["Cu", "2g", 0, 0.5, 0.2668], ["In", "1a", 0, 0, 0], ["Ga", "1b", 0.5, 0.5, 0], ["Ga", "1c", 0.5, 0.5, 0.5], ["Ga", "1d", 0, 0, 0.5]], "relaxed_in": "r²SCAN", "starting_structure": "a calculated one from the Open Quantum Materials Database"}, "values": {"unscreened_plasma_energy_of_free_electrons_eV": 8.48, "least_unscreened_plasma_energy_over_polarisations_eV": 8.35, "polarisation_of_plasmon_and_onset": "none, as they are those of the mean ε", "lowest_plasmon_eV": 13.65, "interband_onset_eV": null, "reflectance_percent": {"450 nm": 81, "550 nm": 74, "633 nm": 64, "650 nm": 62}, "permittivity_at_633_nm": {"ε1": -5.0, "ε2": 34}, "dip_in_reflectance": {"wavelength_nm": 690, "reflectance_percent": 57}, "interband_ε2": {"0.5 eV": 57, "0.75 eV": 39, "1 eV": 24, "1.25 eV": 14, "1.5 eV": 13, "2 eV": 35, "3 eV": 8.5, "5 eV": 4.6}, "plasmonic_quality_−ε1/ε2_at_633_nm": 0.15, "colour_CIELAB": {"L*": 88, "a*": -3, "b*": -6, "C*": 7}, "sunlight_absorbed_by_an_opaque_piece_percent": 21, "daylight_through_a_10_nm_film_percent": 11, "width_of_hyperbolic_range_eV": 0.0, "absorption_of_a_small_sphere_in_water_um2_per_um3": {"400 to 700 nm": 7.5, "700 to 1350 nm": 3.5}, "mean_interband_ε2_from_800_to_2500_nm": 27}, "ground_state": {"method": "r²SCAN", "program": "dft", "energy_above_hull_meV_per_atom": 33, "magnetic_order": "none"}, "notes_on_the_results": {"notes": ["The free electrons' plasma energy is 8.48 eV (8.5 across c and 8.3 along c). With the transitions between bands, the lowest plasmon lies at 13.65 eV, where the mean ε₁ rises through zero and ε₂, with the free electrons' part, is 0.49.", "Up to 8 eV, the mean ε₂ of the transitions between bands has local peaks of 36 at 2.1 eV and 5.0 at 5.2 eV. It is already over 1 at 0.3 eV, the lowest energy that is looked at, so no onset is given. A clear window, in which it stays under 1 just above the plasmon, is looked for only where the plasmon lies under 5 eV.", "At 633 nm, depending on the polarisation, it reflects 63% across c and 67% along c, a contrast of 4 points.", "Between 0.5 and 5 eV, a small sphere of it in water absorbs with its most prominent peak at 1.72 eV, where its cross-section for each volume is 10 μm² per μm³ and ε is −7.6 + 17i for the polarisation that absorbs most. By 5 eV that cross-section has risen further, to 115. The sphere's plasmon needs ε₁ near −3.5 and a small ε₂."]}, "run_times": {"this_property": ["r²SCAN single point with independent-particle optics (6 atoms, 576 k-points, 79 bands, k·p interpolation between the k-points): 76 s on 4 vCPUs (AMD EPYC)."]}}